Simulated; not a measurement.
{"formula": "NaTlMnCl4", "space_group": "P2_1/m", "property": "effective masses", "method": {"name": "r²SCAN+U+rVV10 without spin–orbit coupling or phonons, as the bare bands' conductivity masses, averaged over each edge's carriers at 300 K", "program": "The DFT code and BoltzTraP2 26.3.1", "known_error": "We have no test on magnets, whose masses depend strongly on the functional and the U."}, "notes": ["A carrier's mass is the harmonic mean over directions.", "The distance to the next band is the least at one k-point, among the states within 0.1 eV of the edge.", "Spin–orbit coupling on its heavy atoms can change the masses markedly.", "The moments are held in their order, which a real crystal may have lost at 300 K. Another order, even of nearly the same energy, can halve or double a heavy mass.", "These masses can depend strongly on the U, and with the same U two codes differed by a quarter in one of our tests. Real carriers in such a crystal may hop as small polarons, which are left out.", "Coordinates of k are in the reciprocal axes of the conventional cell.", "The remaining notes are on the crystal's structure and ground state.", "In our tests on five chlorides and bromides, the gap in r²SCAN with a U was up to 1.5 eV too narrow.", "With spin–orbit coupling a gap in r²SCAN+U+rVV10 is usually too narrow, so it needn't be nearer the real one than the gap without.", "r²SCAN+U+rVV10 can choose the wrong magnetic order, or give one to a crystal that really has none."], "values": {"electron_mass_mₑ": 1.3, "electron_masses_by_direction_mₑ": {"at 3° from the normal to the ab plane": 0.89, "along b": 1.5, "at 3° from a": 2.3}, "electron_density_of_states_mass_mₑ": 2.0, "effective_density_of_conduction_states_at_300_K_per_cm3": 7.1e+19, "conduction_bottom_at": "near k = (0.5, 0.37, 0)", "distance_to_the_next_conduction_band_of_its_spin_eV": 0.04, "hole_mass_mₑ": 2.6, "hole_masses_by_direction_mₑ": {"along b": 1.4, "at 5° from c": 3.1, "at 5° from the normal to the bc plane": 7.1}, "hole_density_of_states_mass_mₑ": 5.8, "effective_density_of_valence_states_at_300_K_per_cm3": 3.5e+20, "valence_top_at": "zone-boundary point k = (0, 0.5, 0.5)", "distance_to_the_next_valence_band_of_its_spin_eV": 0.02}, "structure": {"cell": {"a": 6.756, "b": 6.897, "c": 8.466, "beta": 107.4}, "sites": [["Na", "2e", 0.2168, 0.25, 0.0571], ["Tl", "2e", 0.236, 0.25, 0.5539], ["Mn", "2e", 0.7626, 0.25, 0.174], ["Cl", "2e", 0.5289, 0.25, 0.9068], ["Cl", "2e", 0.574, 0.25, 0.3661], ["Cl", "4f", -0.0071, 0.4942, 0.7813]], "relaxed_in": "r²SCAN+U+rVV10 (U = 1.7 eV on Mn)", "starting_structure": "a calculated one from the Alexandria database"}, "ground_state": {"method": "r²SCAN+U+rVV10", "program": "dft", "energy_above_hull_meV_per_atom": 85, "magnetic_order": "antiferromagnetic"}, "run_times": {"this_property": ["r²SCAN+U+rVV10 single point with band energies, 5 runs (14 atoms, 120 k-points, spin-polarised): from 37 s (bands at 278 k-points) to 3.1 min (bands at 320 k-points) on 16 vCPUs, summing to 7.2 min.", "BoltzTraP2, band interpolation and Boltzmann transport (14 atoms, 12 bands, 545 irreducible k-points): 6 s on 4 vCPUs (Intel Xeon).", "Together these used 1.9 vCPU-hours."]}}